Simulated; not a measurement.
{"formula": "C4H14CdCl4N2", "space_group": "P2_1/c", "property": "spin–orbit splittings at the band edges", "method": {"name": "r²SCAN with spin–orbit coupling", "program": "dft", "known_error": "In our tests on 11 semiconductors with no atom heavier than tellurium, r²SCAN's split-off energies were typically 5% under the measured ones (in Carrier and Wei, arXiv:cond-mat/0403409), while its gaps are usually too narrow, and its spin splittings have had only one test against measurement (Sakano et al., arXiv:1205.3005)."}, "notes": ["The bands, and so the gap, were made self-consistent with spin–orbit coupling, with no atom moved.", "The crystal has an inversion, which with time reversal keeps every level twofold, so no band's spins are split.", "Coordinates of k are in the reciprocal axes of the conventional cell.", "The remaining notes are on the crystal's structure and ground state.", "The gap in r²SCAN+rVV10 is typically 20 to 30% too narrow, by our tests."], "structure": {"cell": {"a": 9.315, "b": 7.538, "c": 7.639, "beta": 102.44}, "sites": [["N", "4e", 0.2275, 0.0337, 0.567], ["H", "4e", 0.1587, 0.4626, 0.1552], ["H", "4e", 0.1696, -0.0228, 0.4502], ["H", "4e", 0.2512, 0.165, 0.5439], ["H", "4e", 0.3197, 0.7051, 0.168], ["H", "4e", 0.4135, 0.5145, 0.2701], ["H", "4e", 0.4041, 0.6405, 0.8864], ["H", "4e", 0.4532, 0.1864, 0.4281], ["Cd", "2a", 0, 0, 0], ["C", "4e", 0.3608, 0.5746, 0.1426], ["C", "4e", 0.4637, 0.5877, 0.0149], ["Cl", "4e", 0.0361, 0.7384, 0.7678], ["Cl", "4e", 0.2735, 0.0519, 0.0604]], "relaxed_in": "r²SCAN+rVV10", "starting_structure": "a measured one from the Crystallography Open Database"}, "values": {"r²SCAN_gap_without_the_coupling_eV": 4.15, "r²SCAN_gap_with_the_coupling_eV": 4.14, "valence_top_at": "zone-boundary point k = (0.5, 0, 0)", "conduction_bottom_at": "Γ", "valence_spin_splitting_meV": 0, "valence_spin_splitting_coefficient_α_eV_Å": 0, "conduction_spin_splitting_meV": 0, "conduction_spin_splitting_coefficient_α_eV_Å": 0}, "ground_state": {"method": "r²SCAN+rVV10", "program": "dft", "energy_above_hull_meV_per_atom": 48, "magnetic_order": "none"}, "notes_on_the_results": {"notes": ["Without the coupling, neither edge is a threefold level that lies clear of the other bands, so no split-off energy is given."]}, "run_times": {"this_property": ["r²SCAN single point, 2 runs (50 atoms): 8 s (3×3×3 k-mesh) and 12 s (80 k-points) on 16 vCPUs (AMD EPYC).", "r²SCAN single point with band energies, 2 runs (50 atoms, 3×3×3 k-mesh): 14 s (bands at 35 k-points) and 20 s (bands at 73 k-points) on 16 vCPUs (AMD EPYC).", "r²SCAN+SOC single point with band energies (50 atoms, 3×3×3 k-mesh, with a search for the band edges over many further k-points): 26 s on 16 vCPUs (AMD EPYC).", "Together these used 21 vCPU-minutes."]}}